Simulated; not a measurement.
{"formula": "NaAc(CN2)2", "space_group": "I422", "property": "effective masses", "method": {"name": "r²SCAN without spin–orbit coupling or phonons, as the bare bands' conductivity masses, averaged over each edge's carriers at 300 K", "program": "The DFT code and BoltzTraP2 26.3.1", "known_error": "In our tests against HSE06 with spin–orbit coupling, r²SCAN's mean masses were 8% off for the electrons of 12 semiconductors and 13% off for the holes of nine, which were mostly too light."}, "notes": ["A carrier's mass is the harmonic mean over directions.", "The distance to the next band is the least at one k-point, among the states within 0.1 eV of the edge.", "Spin–orbit coupling on its heavy atoms can change the masses markedly.", "Coordinates of k are in the reciprocal axes of the conventional cell.", "The remaining notes are on the crystal's structure and ground state.", "The gap in r²SCAN is typically 20 to 30% too narrow, by our tests."], "structure": {"cell": {"a": 5.78, "c": 6.566}, "sites": [["Na", "2a", 0, 0, 0], ["Ac", "2b", 0, 0, 0.5], ["C", "4d", 0, 0.5, 0.25], ["N", "8j", 0.3497, 0.8497, 0.25]], "relaxed_in": "r²SCAN", "starting_structure": "a calculated one from the Alexandria database"}, "values": {"electron_mass_mₑ": 0.81, "electron_masses_by_direction_mₑ": {"in the ab plane": 0.73, "along c": 1.0}, "electron_density_of_states_mass_mₑ": 1.4, "effective_density_of_conduction_states_at_300_K_per_cm3": 4e+19, "conduction_bottom_at": "zone-boundary point k = (0.5, 0.5, 0)", "distance_to_the_next_conduction_band_eV": 1.01, "hole_mass_mₑ": 1.3, "hole_masses_by_direction_mₑ": {"in the ab plane": 1.1, "along c": 2.2}, "hole_density_of_states_mass_mₑ": 3.1, "effective_density_of_valence_states_at_300_K_per_cm3": 1.4e+20, "valence_top_at": "near k = (0.22, 0.22, 0)", "distance_to_the_next_valence_band_eV": 0.27}, "ground_state": {"method": "r²SCAN", "program": "dft", "energy_above_hull_meV_per_atom": 5, "magnetic_order": "none"}, "run_times": {"this_property": ["r²SCAN single point with band energies, 4 runs (8 atoms, 5×5×5 k-mesh): from 7 s (bands at 1 k-point) to 33 s (bands at 263 k-points) on 4 vCPUs (Intel Xeon), summing to 92 s.", "r²SCAN single point with band energies, 2 runs (8 atoms, 5×5×5 k-mesh, bands at 320 k-points): 9 to 17 s each on 16 vCPUs (Intel Xeon).", "BoltzTraP2, band interpolation and Boltzmann transport (8 atoms, 4 bands, 540 irreducible k-points): 5 s on 4 vCPUs (AMD EPYC).", "Together these used 13 vCPU-minutes."]}}